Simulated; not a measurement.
{"material": "amorphous Si₀.₈Ta₀.₂O₁.₈N₀.₂ on 4H-SiC", "family": "amorphous insulators on GaN and silicon carbide", "design": {"channel": "4H-SiC", "host": "Si", "guest": "Ta", "share": 0.2, "nitrogen": 0.1}, "what": "one cell of amorphous Si₀.₈Ta₀.₂O₁.₈N₀.₂", "formula": "Ta8N8O72Si32", "method": "Quenched from the melt with the learned potential PET-MAD, which also gave the vibrations, and relaxed with its cell in r²SCAN (our DFT code). The gap with vibrations is from one snapshot, so its difference from the gap at rest is noisy. A gap is at Γ. It passes over one filled level for every 20 anions, and up to as many empty ones that are spread over fewer than ten atoms. The optical permittivity is from r²SCAN in VASP.", "check_against_measurements": {"summary": "Barriers for holes were compared with 18 photoemission values from three groups, mostly of simple oxides on GaN. A change of insulator within one group's values was 0.63 eV off, against 1.03 eV for predicting no change, but among the metal oxides alone it was hardly better than predicting no change. Barriers for electrons failed the same check (1.6 eV off, no better than no change), and oxynitrides, the interface's own dipole and the other properties are unchecked.", "properties": {"barrier for holes": {"bar": "missed, with an error in a change of 0.63 eV, where 0.5 was allowed and predicting no change gives 1.03", "least_change_taken_as_resolved": "0.65 eV"}}, "failed": {"barrier for electrons": "an error in a change of 1.63 eV, against a bar of 0.50 and 1.60 for predicting no change"}}, "known_limit": "Against 12 measured cases on GaN and SiC, ten of this method's conduction edges were within about 0.8 eV, as often high as low. MgO's was about 3 eV too low, and that of an oxide of Al and Ti 1.5 eV too high. So a change in the barrier for electrons between insulators was no better than predicting none.", "caveats": ["By our own rule, a cell is partly crystallised if its cations' strongest Bragg peak is over half a perfect crystal's. Glassy ones have 0.15 to 0.4 of it, and some lie between.", "The hybrid's gaps of these glasses can miss those of real films by about 2 eV either way. Silica's is 9.9 eV against a measured 8.9 (Afanas'ev and Stesmans, 2000), and MgO's barriers on GaN are 2.3 eV for holes and 0.1 for electrons, against a measured 1.2 and 2.8 (Supardan and colleagues, 2019)."], "quench_ps": 13.8, "partly_crystallised": false, "density_g_cm3": 3.116, "optical_permittivity_zz": 2.439, "gap_ev": {"r2scan": 4.535, "hse06": 5.535, "dielectric_dependent_pbe0": 7.738, "dielectric_dependent_pbe0_with_vibrations": 7.882}, "cations": {"Si": {"anions_around": 4.0, "median_bond_angstrom": 1.627}, "Ta": {"anions_around": 4.375, "median_bond_angstrom": 1.905}}, "largest_force_left_ev_angstrom": 0.029, "structure_from_learned_potential": {"lattice_angstrom": [[12.342, 0.0, 0.0], [0.0, 12.342, 0.0], [0.0, 0.0, 12.342]], "sites_fractional": [["O", 0.27, 0.9223, 0.655], ["Si", 0.3245, 0.8934, 0.5381], ["O", 0.3068, 0.0112, 0.856], ["O", 0.554, 0.807, 0.1687], ["Si", 0.5535, 0.9232, 0.1094], ["O", 0.9945, 0.4795, 0.0487], ["Si", 0.6002, 0.3557, 0.9216], ["O", 0.6852, 0.8488, 0.8482], ["O", 0.7931, 0.746, 0.6868], ["Si", 0.1164, 0.7463, 0.4916], ["O", 0.204, 0.2093, 0.5195], ["O", 0.2477, 0.8009, 0.8324], ["N", 0.2428, 0.8027, 0.4624], ["O", 0.0495, 0.7421, 0.3758], ["O", 0.359, 0.2198, 0.1203], ["O", 0.6048, 0.6065, 0.2204], ["O", 0.8013, 0.8135, 0.0593], ["O", 0.9051, 0.4287, 0.8629], ["Si", 0.1285, 0.5495, 0.6474], ["Si", 0.9557, 0.4044, 0.744], ["O", 0.1609, 0.1667, 0.9264], ["O", 0.5081, 0.3825, 0.8295], ["O", 0.0099, 0.7882, 0.1556], ["O", 0.5885, 0.7175, 0.7113], ["O", 0.08, 0.3328, 0.3797], ["Si", 0.4023, 0.2872, 0.0165], ["Ta", 0.3311, 0.5605, 0.0326], ["O", 0.0153, 0.5136, 0.7037], ["Si", 0.1719, 0.3177, 0.2879], ["Si", 0.0496, 0.2117, 0.8726], ["O", 0.1756, 0.4307, 0.6103], ["Si", 0.4847, 0.7943, 0.6868], ["O", 0.7341, 0.6445, 0.8662], ["Si", 0.8007, 0.3363, 0.1779], ["Si", 0.7254, 0.5583, 0.2073], ["O", 0.4266, 0.1578, 0.3145], ["N", 0.2034, 0.1788, 0.2864], ["Si", 0.3346, 0.2232, 0.2499], ["O", 0.9444, 0.4877, 0.4098], ["Ta", 0.7809, 0.7937, 0.5353], ["O", 0.0597, 0.3035, 0.7657], ["O", 0.6669, 0.9894, 0.1207], ["O", 0.7499, 0.4898, 0.4803], ["Ta", 0.2113, 0.2849, 0.6443], ["O", 0.5336, 0.3022, 0.023], ["Ta", 0.4379, 0.001, 0.3229], ["O", 0.7172, 0.4263, 0.221], ["Si", 0.9917, 0.9851, 0.8032], ["N", 0.5267, 0.1921, 0.7309], ["Si", 0.6056, 0.1667, 0.6191], ["Si", 0.5799, 0.9226, 0.8697], ["O", 0.6745, 0.9082, 0.5867], ["O", 0.381, 0.7146, 0.6981], ["O", 0.9979, 0.2776, 0.9714], ["N", 0.46, 0.8633, 0.5659], ["Si", 0.5386, 0.6819, 0.1366], ["Si", 0.2416, 0.8406, 0.3264], ["O", 0.1209, 0.6252, 0.5416], ["O", 0.1654, 0.9505, 0.3153], ["O", 0.8721, 0.2891, 0.4356], ["O", 0.5823, 0.658, 0.014], ["O", 0.9158, 0.3495, 0.2414], ["Si", 0.5675, 0.9442, 0.526], ["O", 0.1301, 0.3888, 0.1849], ["O", 0.2009, 0.7492, 0.2408], ["N", 0.3218, 0.0105, 0.4534], ["O", 0.6206, 0.048, 0.8769], ["O", 0.0513, 0.5893, 0.2256], ["O", 0.2253, 0.1629, 0.7369], ["O", 0.5222, 0.9034, 0.9853], ["Si", 0.929, 0.3879, 0.9841], ["Si", 0.2952, 0.6832, 0.7931], ["Si", 0.0729, 0.7169, 0.2482], ["N", 0.3692, 0.2284, 0.8922], ["O", 0.974, 0.1127, 0.835], ["O", 0.6797, 0.2581, 0.8795], ["O", 0.3549, 0.3225, 0.6835], ["O", 0.5508, 0.075, 0.5467], ["O", 0.9477, 0.91, 0.9038], ["O", 0.4711, 0.0033, 0.1726], ["Si", 0.7021, 0.7382, 0.7779], ["Si", 0.2702, 0.137, 0.8592], ["O", 0.4905, 0.8919, 0.7782], ["Si", 0.6888, 0.5914, 0.9761], ["Ta", 0.779, 0.0629, 0.1904], ["O", 0.2011, 0.6098, 0.7368], ["O", 0.3038, 0.3478, 0.2909], ["O", 0.4136, 0.6412, 0.135], ["O", 0.1841, 0.5646, 0.0694], ["O", 0.0662, 0.0294, 0.5033], ["N", 0.8603, 0.3609, 0.66], ["O", 0.6585, 0.4665, 0.9489], ["O", 0.7556, 0.215, 0.1929], ["O", 0.8058, 0.6024, 0.2997], ["O", 0.8765, 0.668, 0.4989], ["O", 0.9085, 0.0102, 0.1213], ["O", 0.8225, 0.3547, 0.0506], ["Si", 0.2403, 0.921, 0.7829], ["Si", 0.4377, 0.2826, 0.7794], ["Si", 0.9543, 0.3662, 0.3659], ["Ta", 0.9268, 0.8732, 0.0546], ["O", 0.9448, 0.9708, 0.6823], ["O", 0.3639, 0.8699, 0.2922], ["O", 0.6838, 0.7482, 0.4426], ["O", 0.0592, 0.8266, 0.5774], ["N", 0.3448, 0.6172, 0.8997], ["O", 0.3553, 0.4097, 0.0257], ["O", 0.6464, 0.2706, 0.5489], ["Si", 0.6402, 0.1553, 0.8071], ["Si", 0.8418, 0.5713, 0.4229], ["O", 0.8846, 0.9039, 0.49], ["O", 0.71, 0.1309, 0.6967], ["Si", 0.9877, 0.9369, 0.5614], ["Ta", 0.1853, 0.0734, 0.4117], ["Si", 0.0887, 0.5028, 0.1348], ["Ta", 0.7777, 0.352, 0.5387], ["O", 0.56, 0.9509, 0.3912], ["O", 0.7671, 0.5848, 0.0835], ["O", 0.1181, 0.9611, 0.7964], ["O", 0.7828, 0.0242, 0.3238]]}, "structure_after_r2scan": {"lattice_angstrom": [[13.023, -0.264, -0.198], [-0.264, 12.154, 0.12], [-0.198, 0.12, 12.164]], "sites_fractional": [["O", 0.2702, 0.9281, 0.6504], ["Si", 0.3221, 0.8956, 0.5355], ["O", 0.2989, 0.0303, 0.8442], ["O", 0.5584, 0.798, 0.1874], ["Si", 0.5598, 0.9128, 0.1186], ["O", 0.0054, 0.4872, 0.0351], ["Si", 0.594, 0.356, 0.9321], ["O", 0.6729, 0.853, 0.8397], ["O", 0.766, 0.7428, 0.6786], ["Si", 0.1187, 0.7457, 0.4941], ["O", 0.2272, 0.2158, 0.4937], ["O", 0.2447, 0.8098, 0.8329], ["N", 0.239, 0.803, 0.4606], ["O", 0.0502, 0.7325, 0.3785], ["O", 0.3372, 0.224, 0.1037], ["O", 0.6205, 0.5959, 0.2319], ["O", 0.8036, 0.8101, 0.0455], ["O", 0.9039, 0.4276, 0.8601], ["Si", 0.1326, 0.5467, 0.6594], ["Si", 0.9555, 0.3989, 0.7451], ["O", 0.1634, 0.1829, 0.9171], ["O", 0.5171, 0.3878, 0.8277], ["O", 0.0019, 0.7788, 0.1591], ["O", 0.5691, 0.7167, 0.7111], ["O", 0.0849, 0.3421, 0.3779], ["Si", 0.3932, 0.2961, 0.0072], ["Ta", 0.3326, 0.5672, 0.0475], ["O", 0.0213, 0.5065, 0.7009], ["Si", 0.164, 0.3163, 0.2816], ["Si", 0.0468, 0.2158, 0.8783], ["O", 0.186, 0.4329, 0.6206], ["Si", 0.4709, 0.7928, 0.6913], ["O", 0.7123, 0.6456, 0.8654], ["Si", 0.8137, 0.338, 0.1792], ["Si", 0.7352, 0.5555, 0.2118], ["O", 0.4043, 0.1587, 0.2955], ["N", 0.1906, 0.177, 0.2747], ["Si", 0.314, 0.2253, 0.2344], ["O", 0.953, 0.4933, 0.4226], ["Ta", 0.7782, 0.798, 0.5246], ["O", 0.0417, 0.3042, 0.775], ["O", 0.6689, 0.9818, 0.1269], ["O", 0.7625, 0.481, 0.474], ["Ta", 0.2469, 0.2966, 0.6163], ["O", 0.5175, 0.3043, 0.0261], ["Ta", 0.4275, 0.0038, 0.3112], ["O", 0.7301, 0.4204, 0.2213], ["Si", 0.0016, 0.9813, 0.8046], ["N", 0.5319, 0.195, 0.7334], ["Si", 0.6104, 0.1633, 0.6276], ["Si", 0.5731, 0.916, 0.8757], ["O", 0.6649, 0.8989, 0.5679], ["O", 0.3681, 0.7149, 0.7048], ["O", 0.9975, 0.2747, 0.9806], ["N", 0.4505, 0.863, 0.567], ["Si", 0.5479, 0.6702, 0.1528], ["Si", 0.2348, 0.8409, 0.3216], ["O", 0.1279, 0.6269, 0.5534], ["O", 0.1624, 0.9487, 0.3087], ["O", 0.8885, 0.2858, 0.4374], ["O", 0.5834, 0.6541, 0.0269], ["O", 0.9231, 0.3632, 0.2443], ["Si", 0.5579, 0.9413, 0.5241], ["O", 0.1217, 0.3809, 0.1734], ["O", 0.1898, 0.7469, 0.2388], ["N", 0.3194, 0.0111, 0.4457], ["O", 0.6043, 0.0455, 0.8922], ["O", 0.0539, 0.5788, 0.2264], ["O", 0.2209, 0.1889, 0.7213], ["O", 0.5292, 0.8812, 0.9941], ["Si", 0.935, 0.3882, 0.9825], ["Si", 0.2899, 0.6904, 0.8051], ["Si", 0.0686, 0.7093, 0.2493], ["N", 0.3658, 0.2436, 0.877], ["O", 0.9824, 0.1046, 0.846], ["O", 0.6673, 0.2562, 0.8999], ["O", 0.3835, 0.3273, 0.6607], ["O", 0.5516, 0.0703, 0.5567], ["O", 0.9628, 0.8996, 0.9044], ["O", 0.4797, 0.9969, 0.1681], ["Si", 0.683, 0.7389, 0.7718], ["Si", 0.263, 0.1561, 0.8475], ["O", 0.4819, 0.8894, 0.7847], ["Si", 0.6831, 0.5941, 0.9835], ["Ta", 0.7829, 0.0549, 0.1953], ["O", 0.1996, 0.6053, 0.7569], ["O", 0.2906, 0.3496, 0.2801], ["O", 0.4288, 0.6248, 0.1556], ["O", 0.1926, 0.5665, 0.0812], ["O", 0.0723, 0.0308, 0.4981], ["N", 0.8615, 0.3561, 0.6584], ["O", 0.6556, 0.4639, 0.9679], ["O", 0.7752, 0.211, 0.1941], ["O", 0.8204, 0.6008, 0.3003], ["O", 0.8714, 0.6715, 0.5072], ["O", 0.9032, 0.0009, 0.1284], ["O", 0.8341, 0.3615, 0.0513], ["Si", 0.237, 0.93, 0.7776], ["Si", 0.4489, 0.2876, 0.7718], ["Si", 0.9638, 0.3732, 0.371], ["Ta", 0.9256, 0.8684, 0.0552], ["O", 0.9551, 0.9689, 0.6803], ["O", 0.3485, 0.8739, 0.2788], ["O", 0.7011, 0.7537, 0.414], ["O", 0.0633, 0.8275, 0.5746], ["N", 0.3453, 0.6404, 0.9194], ["O", 0.3538, 0.4196, 0.0165], ["O", 0.6601, 0.2585, 0.5486], ["Si", 0.6315, 0.1543, 0.8217], ["Si", 0.8516, 0.5707, 0.4282], ["O", 0.8905, 0.9046, 0.49], ["O", 0.7019, 0.1258, 0.7174], ["Si", 0.9941, 0.9359, 0.5588], ["Ta", 0.1864, 0.071, 0.4058], ["Si", 0.0924, 0.5024, 0.1299], ["Ta", 0.7885, 0.3403, 0.5325], ["O", 0.5404, 0.9566, 0.3891], ["O", 0.7668, 0.5924, 0.0868], ["O", 0.1215, 0.9664, 0.7885], ["O", 0.7825, 0.0167, 0.3317]]}, "run_times": ["r²SCAN and HSE06 on the channel's crystal in our DFT code (8 atoms): 8 s on 16 vCPUs (Intel Xeon).", "melt, quench and vibrations of the glass with PET-MAD, 6 runs (120 atoms): 2,368 to 2,620 s each on 4 vCPUs (AMD EPYC).", "r²SCAN relaxation of the glass in our DFT code, 6 runs (120 atoms): 159 to 442 s each on 16 vCPUs (AMD EPYC, Intel Xeon).", "levels of the glass in our DFT code, once with HSE06 and twice with dielectric-dependent PBE0, 6 runs (120 atoms): 275 to 693 s each on 16 vCPUs (AMD EPYC, Intel Xeon).", "melt and quench of the insulator on the channel with PET-MAD, 10 runs (284 atoms): 1,143 to 1,599 s each on 16 vCPUs (AMD EPYC).", "r²SCAN relaxation of the stack in our DFT code, 10 runs (380 atoms): 215 to 979 s each on 16 vCPUs (Intel Xeon)."]}